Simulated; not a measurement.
{"formula": "Ca3Pd2Zn2P4", "space_group": "P-3m1", "property": "orbital make-up of the electronic states", "method": {"name": "r²SCAN, with Löwdin's projections of the states", "program": "our DFT code", "known_error": "In our tests on 61 crystals, our DFT code and VASP agreed within 0.05 eV on a centre and 1 point on a share nine times in ten, but another choice of orbitals often changes a share by 10 to 60% of itself, and typically moves a centre by 0.1 eV, or by 0.3 for an early metal's d and 0.7 for a metal's p."}, "notes": ["Our DFT code projects the states on free atoms' orbitals, made orthogonal by Löwdin's method, and our own script averages over energy, so counts and shares are approximate.", "A shell's centre is the mean energy of the middle 80% of its filled states, over all its element's atoms, and its marks are the means around their 10% and 90% points. Its count includes its share of the bonds, so a formally empty shell has one too.", "In our tests against measurement (in arXiv:1505.05245 and arXiv:2007.11150), r²SCAN put the d states of Zn and Cd 1.6 to 3.2 eV too high.", "Energies are from the Fermi level, and states are counted down to −12 eV, or −17 for Zn 3d and P 3p. A shell may have gaps between its marks, so its centre is a mean and needn't be a level. Weight in a distant band can pull a mark far out, and the centre too.", "Densities of states are of both spins, and are converged to about 5%, except beside narrow peaks and in dips. Those at the Fermi level are averaged over about 0.1 eV, so beside a steep edge they take in its tail.", "The rest of the states lies in shells that aren't named, such as most elements' outer s, or in no orbital, as between the atoms. Most metals' empty p shells aren't projected on, so their neighbours' counts and shares take in part of that weight.", "The empty d shell of Ca is projected on for the shares, and not for the counts.", "The d shell of Ca is wide enough to take in part of the neighbours' states, so its weight at the Fermi level can be too high."], "structure": {"cell": {"a": 4.046, "c": 15.158}, "sites": [["Ca", "1a", 0, 0, 0], ["Ca", "2c", 0, 0, 0.2757], ["Pd", "2d", "1/3", "2/3", 0.1373], ["Zn", "2d", "1/3", "2/3", 0.5598], ["P", "2d", "1/3", "2/3", 0.3943], ["P", "2d", "1/3", "2/3", 0.8602]], "relaxed_in": "r²SCAN", "starting_structure": "a calculated one, made by putting other elements into a structure from the Materials Project or the Crystallography Open Database and relaxing it with the learned potential PET-OMat"}, "values": {"filled_shells": {"Pd 4d": {"electrons_per_atom": 9.4, "centre_eV": -3.31, "lower_mark_eV": -5.1, "upper_mark_eV": -1.3}, "Zn 3d": {"electrons_per_atom": 10.0, "centre_eV": -7.2, "lower_mark_eV": -7.5, "upper_mark_eV": -6.8}, "P 3p": {"electrons_per_atom": 4.5, "centre_eV": -2.79, "lower_mark_eV": -5.3, "upper_mark_eV": -0.5}}, "states_at_the_fermi_level_per_eV_per_atom": 0.27, "mean_states_per_eV_per_atom_in_ranges_from_the_fermi_level": {"−1.5 to 0 eV": 0.57, "−0.3 to 0 eV": 0.41, "0 to 0.3 eV": 0.16, "0 to 1.5 eV": 0.1}, "shares_at_the_fermi_level_percent": {"P 3p": 48, "Pd 4d": 31, "Ca 3d": 15, "the rest": 6}, "states_at_the_fermi_level_per_eV_per_atom_of_its_element": {"Ca 3d": 0.15, "Pd 4d": 0.46, "Zn 3d": 0.001, "P 3p": 0.36}}, "ground_state": {"method": "r²SCAN", "program": "our DFT code", "energy_above_hull_meV_per_atom": 14, "magnetic_order": "none"}, "notes_on_the_results": {"notes": ["Within 1.5 eV of the Fermi level the density of states, per eV and atom and averaged over about 0.1 eV, is highest (0.78) at −1.30 eV. Within 1.5 eV of the Fermi level it is lowest (0.071) at +1.30 eV."]}, "run_times": {"this_property": ["Our DFT code, r²SCAN single point with density of states, 2 runs (11 atoms, 300 k-points, 1,805-point k-mesh for the density of states): 15 to 20 s each on 16 vCPUs (AMD EPYC).", "Of these, the runs added for the analysis of the shells (methods run: r²SCAN) used 4.0 vCPU-minutes.", "Of these, the runs added for the analysis of the Fermi level (methods run: r²SCAN) used 5.3 vCPU-minutes.", "A calculation may also rest on runs that weren't added for it."]}}